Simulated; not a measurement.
{"property": "cleavage", "host": "RuO2", "host_structure": "rutile-type", "plane": "(1 1 0)", "series": ["The cleavage of rutile-type RuO2", "The cleavage of rutile-type crystals on (1 1 0)"], "definition": "The work of separation is the energy to part the crystal at a cut, per unit area, and so is the sum of the two new faces' energies. The rigid one moves the two sides apart with no atom relaxed, and the traction is its slope with the opening. The cut is the one with the lowest relaxed work that was found in the plane's own cell, and the lowest work also counts any wider cell that was searched. Griffith's toughness is the stress intensity at which a sharp mode-I crack on this plane releases the lowest work, by anisotropic elasticity in plane strain. It is given as a range over the directions of the crack's front. It leaves out lattice trapping and plastic flow, so a ductile metal's real toughness is far higher. The z axis is the plane's normal, so a slab's upper face is (1 1 0).", "method": "r²SCAN in VASP 6.6.1 (a patched build), on 30 atoms that are 15.8 Å thick, in a cell of 3.11 × 6.33 Å, with about 12.5 Å of vacuum once they're apart. The learned potential PET-MAD ranked 20 cuts of the plane's own cell, and searched the lowest for other forms, in 70 relaxations from shakes and bursts of heat. It searched 3 doubled cells likewise, for reconstructions and stepped cuts, in 1302 more. r²SCAN then relaxed the starts that are listed, and every value and structure here is DFT's. No atom was added or removed, and a reconstruction of a longer period would be missed. Forms in which N or O pairs as in a molecule were left out, where there was any other. Proposed forms in which a layer peels off were left out, since in a metastable crystal they begin another phase. So were clean faces on which the search's heat or hard shakes had put an atom on another element's site, or sunk one metal below another, which takes diffusion. The slab's middle, with 8 of its atoms, was held as in the crystal. The rest was relaxed on 24 k-points, and the energy is on 72 k-points, with Methfessel–Paxton smearing of 0.2 eV and, where its faces differ, a dipole correction. A relaxation had that only if the slab has a gap and its two vacuum levels differ by over 1 eV. The closed cell has the same points in the plane, and its cut was opened by lengthening its third vector, with fewer points along that as it opens, which can move the curve's tail by up to 3% of the work. All values are from plane waves to 600 eV and the PAW datasets Ru_sv_GW and O_GW_new. Stresses were corrected for the basis's Pulay stress. The clean cells were run without spin. PBEsol, RPBE and r²SCAN+rVV10 repeated the key energies, and the traction at r²SCAN's peak, as single points on its structures, strained to their own lattices, but for r²SCAN+rVV10, which is on r²SCAN's. The other functionals had the starting moments of r²SCAN's magnetic states, and tried no others. Bader's charges are from critic2. Neighbours are listed out to 2.36 Å, or to 1.22 times the nearest one's distance if that is more, and gaps are those on the k-mesh. There is no spin–orbit coupling, zero-point motion or temperature.", "known_errors": "The main method missed its check against published measurements, most of them taken from abstracts or at second hand: Griffith's toughness was off by 64% (1.3 MPa√m) at the median of 12 measured planes of metallic crystals, and too low in 9, as plastic flow adds to the real one, and the order was right in 60% of the pairs whose measurements differ by over 30%. The plane of lowest toughness was one that is seen to cleave most readily in 36 of 47 crystals. In a sample of planes, a finer k-mesh or a thicker slab moved the work by under 1%, but by 3% where a face reconstructs deeply. Single points in a second code, our DFT code, on the same structures gave most works within 2%, and all within about 4%. With dispersion a slab still attracts its images: twice the vacuum raised such functionals' works by up to 0.013 J/m², which is 3% of a layered crystal's. A harder search of the wider cells was then added wherever a wider form competes, except in metallic elements, but such a plane may have a still lower one. The traction is that of the cut of the lowest rigid work, and on the learned potential another cut's peak is over 10% lower in 4% of planes.", "doubts": ["Some of these results are doubtful; see the notes after them."], "rigid_work_of_separation_J_per_m2": {"r2SCAN": 3.34, "PBEsol": 3.13, "RPBE": 2.25, "r2SCAN+rVV10": 3.86}, "relaxed_work_of_separation_J_per_m2": {"r2SCAN": 2.81, "PBEsol": 2.63, "RPBE": 1.722, "r2SCAN+rVV10": 3.34}, "agreement_on_the_lowest_work": "The methods span 1.62 J/m², or 62% of their mean size.", "peak_traction_GPa": {"r2SCAN": 31.4, "PBEsol": 30.9, "RPBE": 23.0, "r2SCAN+rVV10": 33.5}, "agreement_on_the_traction": "The methods span 10.5 GPa, or 35% of their mean size.", "opening_at_the_peak_r2SCAN_ang": 0.36, "Griffith_toughness_r2SCAN_MPa_sqrt_m": [0.8, 1.08], "stiffness_along_the_normal_r2SCAN_GPa": 540, "cut": {"bonds_broken_in_the_cell": "2 Ru–O of 1.93 Å", "outermost_atoms": "1 O on both faces", "gap_between_its_atomic_planes_ang": 0.7, "bonds_broken_per_nm2": 10.2, "rigid_work_per_broken_bond_r2SCAN_eV": 2.05}, "perfect_crystal_r2SCAN": {"space_group": "P4_2/mnm (136)", "conventional_cell_to_which_the_indices_refer": {"a_ang": 4.479, "c_ang": 3.108}, "atoms": [{"element": "O", "neighbours_ang": "1 Ru at 1.934, 2 Ru at 1.984", "bader_charge_e": -0.92}, {"element": "Ru", "neighbours_ang": "2 O at 1.934, 4 O at 1.984", "bader_charge_e": 1.84}]}, "rigid_opening_r2SCAN": {"columns": ["opening_ang", "energy_J_per_m2", "traction_GPa"], "rows": ["0 | 0.0 | -0.07", "0.15 | 0.203 | 23.5", "0.3 | 0.623 | 30.9", "0.36 | 0.811 | 31.4", "0.45 | 1.09 | 30.6", "0.6 | 1.525 | 27.1", "0.8 | 2.009 | 21.3", "1.05 | 2.452 | 14.6", "1.4 | 2.84 | 8.2", "1.9 | 3.114 | 3.57", "2.6 | 3.261 | 1.2", "3.6 | 3.322 | 0.34", "apart | 3.343 | –"]}, "starts_on_the_coarser_mesh_r2SCAN": [{"start": "the rigid cut", "work_J_per_m2": 2.81, "ended": "as the one given"}, {"start": "a shake of the best", "work_J_per_m2": 2.81}], "relaxed_slab_r2SCAN": {"work_function_eV": 5.45, "outermost_atoms_of_either_face": [{"element": "O", "depth_ang": 0.0, "moved_outwards_ang": -0.06, "moved_sideways_ang": 0.0, "neighbours_ang": "2 Ru at 1.889", "bader_charge_e": -0.78}, {"element": "Ru", "depth_ang": 1.07, "moved_outwards_ang": 0.1, "moved_sideways_ang": 0.0, "neighbours_ang": "2 O at 1.889, 2 O at 1.963, 2 O at 2.039", "bader_charge_e": 1.9}, {"element": "O", "depth_ang": 1.12, "moved_outwards_ang": 0.05, "moved_sideways_ang": 0.03, "neighbours_ang": "3 Ru at 1.969", "bader_charge_e": -0.94}, {"element": "Ru", "depth_ang": 1.27, "moved_outwards_ang": -0.1, "moved_sideways_ang": 0.0, "neighbours_ang": "1 O at 1.859, 4 O at 1.972", "bader_charge_e": 1.68}, {"element": "O", "depth_ang": 2.39, "moved_outwards_ang": 0.01, "moved_sideways_ang": 0.0, "neighbours_ang": "1 Ru at 1.926, 2 Ru at 2.039", "bader_charge_e": -0.94}], "structure": {"cell_ang": [[3.108, 0.0, 0.0], [0.0, 6.335, 0.0], [0.0, 0.0, 27.6]], "atoms_ang": ["O 0.000 0.000 6.312", "Ru 0.000 3.167 7.585", "Ru -1.554 0.000 7.386", "O -1.554 1.962 7.434", "O -1.554 -1.962 7.434", "O 0.000 0.000 8.706", "O 0.000 3.167 9.444", "Ru 0.000 6.335 10.633", "Ru -1.554 3.167 10.665", "O -1.554 5.109 10.643", "O -1.554 1.226 10.643", "O 0.000 3.167 11.884", "O 0.000 6.335 12.585", "Ru 0.000 9.502 13.818", "Ru -1.554 6.335 13.818", "O -1.554 8.269 13.818", "O -1.554 4.401 13.818", "O 0.000 6.335 15.051", "O 0.000 9.502 15.752", "Ru 0.000 12.669 17.003", "Ru -1.554 9.502 16.971", "O -1.554 11.443 16.993", "O -1.554 7.561 16.993", "O 0.000 9.502 18.192", "O 0.000 12.669 18.930", "Ru 0.000 15.837 20.051", "Ru -1.554 12.669 20.250", "O -1.554 14.632 20.202", "O -1.554 10.707 20.202", "O 0.000 12.669 21.324"]}}, "notes_on_the_results": {"doubts": ["So no moments are included. "]}, "run_times": ["r²SCAN relaxation of the crystal, in VASP (6 atoms): 337 s on 32 vCPUs (AMD EPYC).", "a search of cuts and their faces on the learned potential PET-MAD (30 atoms): 180 s on 16 vCPUs (AMD EPYC).", "r²SCAN relaxation of a slab, in VASP (30 atoms): 1,900 s on 32 vCPUs (AMD EPYC).", "r²SCAN relaxation of a slab, from a shake, in VASP (30 atoms): 1,331 s on 32 vCPUs (Intel Xeon).", "r²SCAN single point of the closed cell, in VASP (30 atoms): 668 s on 32 vCPUs (AMD EPYC).", "r²SCAN single point of a slab, in VASP, 2 runs (30 atoms): 793 to 1,122 s each on 32 vCPUs (AMD EPYC).", "r²SCAN single point of a partly opened cut, in VASP, 11 runs (30 atoms): 474 to 1,087 s each on 32 vCPUs (AMD EPYC, Intel Xeon).", "PBEsol relaxation of the crystal, in VASP (6 atoms): 79 s on 32 vCPUs (AMD EPYC).", "PBEsol single point of the closed cell, in VASP (30 atoms): 334 s on 32 vCPUs (Intel Xeon).", "PBEsol single point of a slab, in VASP, 2 runs (30 atoms): 470 to 571 s each on 32 vCPUs (AMD EPYC).", "PBEsol single point of a partly opened cut, in VASP (30 atoms): 367 s on 32 vCPUs (AMD EPYC).", "RPBE relaxation of the crystal, in VASP (6 atoms): 84 s on 32 vCPUs (AMD EPYC).", "RPBE single point of the closed cell, in VASP (30 atoms): 385 s on 32 vCPUs (AMD EPYC).", "RPBE single point of a slab, in VASP, 2 runs (30 atoms): 589 to 912 s each on 32 vCPUs (AMD EPYC).", "RPBE single point of a partly opened cut, in VASP (30 atoms): 441 s on 32 vCPUs (Intel Xeon).", "r²SCAN+rVV10 single point of the closed cell, in VASP (30 atoms): 609 s on 32 vCPUs (AMD EPYC).", "r²SCAN+rVV10 single point of a slab, in VASP, 2 runs (30 atoms): 812 to 830 s each on 32 vCPUs (AMD EPYC).", "r²SCAN+rVV10 single point of a partly opened cut, in VASP (30 atoms): 715 s on 32 vCPUs (AMD EPYC).", "a search of faces in a wider cell on the learned potential PET-MAD, 6 runs (60 atoms): 597 to 2,479 s each on 16 vCPUs (AMD EPYC, Intel Xeon).", "r²SCAN phonons and stiffness of the unstrained crystal, in VASP (24 atoms): 2,859 s on 32 vCPUs (AMD EPYC)."]}